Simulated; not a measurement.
{"formula": "NbNi3", "space_group": "Pmmn", "property": "relaxed structure and ground state", "method": {"name": "vdW-DF3-opt2", "program": "VASP 6.6.1", "in_general": "The crystal is relaxed with density functional theory in VASP, a plane-wave PAW code, using vdW-DF3-opt2, a nonlocal van der Waals functional, with spin. DFT starts from a learned potential's guess (PET-MAD or PET-OMat) where that lies near the starting structure, and from the starting structure too where the guess goes far. A few collinear magnetic orders are tried wherever a moment survives, and the relaxation keeps the starting symmetry unless such an order lowers it. All this is at 0 K, for perfectly ordered crystals, without zero-point energy, spin–orbit coupling or a Hubbard U. VASP gives the energies, forces and stresses, and our own optimiser moves the atoms and the cell, with the stress corrected for the finite cutoff."}, "structure": {"origin_choice": 2, "cell": {"a": 4.226, "b": 5.079, "c": 4.523}, "sites": [["Nb", "2a", 0.25, 0.25, 0.1513], ["Ni", "2b", 0.25, 0.75, 0.182], ["Ni", "4e", 0.25, 0.0006, 0.6592]], "relaxed_in": "vdW-DF3-opt2", "starting_structure": "a measured one from the Crystallography Open Database", "before_relaxation": {"space_group": "Pmmn", "origin_choice": 2, "cell": {"a": 4.25, "b": 5.11, "c": 4.54}, "sites": [["Nb", "2a", 0.25, 0.25, 0.167], ["Ni", "2b", 0.25, 0.75, 0.167], ["Ni", "4e", 0.25, 0, 0.667]]}}, "values": {"volume_Å3_per_atom": 12.14, "density_g_per_cm3": 9.2, "formation_energy_eV_per_atom": -0.332, "band_gap_eV": 0.0, "magnetic_order": "none"}, "measured": ["Measured at an unlisted temperature: a = 4.250 Å, b = 5.110 Å and c = 4.540 Å (Zhurnal Neorganicheskoi Khimii 3, 1626, 1958; COD 1522733). The relaxed volume is 1.5% smaller. In the measured cell, the relaxed fractional coordinates put every atom within 0.08 Å of its measured place."], "notes_on_the_results": {"notes": ["Relaxed NbNi₃: space group Pmmn, 8 atoms in the primitive cell, 12.14 Å³ per atom, 9.20 g/cm³", "Neighbours: Nb has 12 Ni at 2.54 to 2.62 Å [anticuboctahedron]. Ni1 has 8 Ni (2 at 2.51, 4 at 2.57 and 2 at 2.69 Å) and 4 Nb (2 at 2.54 and 2 at 2.60 Å) [anticuboctahedron]. Ni2 has 8 Ni at 2.51 to 2.69 Å and 4 Nb (1 at 2.56, 2 at 2.61 and 1 at 2.62 Å) [anticuboctahedron]. The shortest Nb–Nb distance is 3.58 Å.", "Formation energy: −0.332 eV per atom, from bcc Nb (space group Im-3m) and ferromagnetic fcc Ni (space group Fm-3m).", "Magnetism: no moments. No lower state came from starting with parallel spins.", "Band gap (vdW-DF3-opt2): none, so it is a metal. The density of states at the Fermi level, averaged over about 0.1 eV, is 0.66 per eV per atom."]}, "run_times": {"this_calculation": ["VASP, vdW-DF3-opt2 single point, 5 runs (8 atoms): from 67 s (48 k-points, spin-polarised, light settings) to 4.4 min (490 k-points) on 16 vCPUs (AMD EPYC), summing to 12 min.", "The learned potential PET-OMat, finite-difference Hessian to precondition DFT's relaxation, 2 runs (8 atoms): 8 s each on 4 vCPUs (Intel Xeon).", "VASP, vdW-DF3-opt2 relaxation, 2 runs (8 atoms): 5.7 min (200 k-points, 4 steps) and 8.0 min (490 k-points, 3 steps) on 16 vCPUs (AMD EPYC).", "VASP, vdW-DF3-opt2 single point with band energies (8 atoms, 490 k-points, bands at 220 k-points): 4.0 min on 16 vCPUs (AMD EPYC).", "Together these used 7.9 vCPU-hours."]}}